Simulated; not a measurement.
{"formula": "CoIrAs6", "space_group": "C2/m", "property": "relaxed structure and formation energy", "method": {"name": "r²SCAN", "program": "dft", "known_error": "On compounds other than oxides and halides in our tests, it missed measured formation enthalpies by 0.06 eV per atom and volumes by 1.6% on average. Its competing phases and elements may have used any of our builds. Put on one zero, their energies agreed within 0.13 meV per atom in nine of ten, but about one magnetic run in fifty ended in another state."}, "notes": ["A learned potential took the relaxation's first steps, and DFT finished it. No distortion of lower symmetry was looked for, except any that an order of spins or orbitals brings, so the crystal may be unstable against one.", "The values with spin–orbit coupling rest on a further run, with no atom moved. All the others leave it out.", "The hull is built from a list of measured and predicted phases of these elements, in the same method. Most of those were relaxed by a learned potential and then loosely by DFT, which in a few left the potential's cell as it was.", "In our tests the cohesive energies of 22 transition metals missed by 0.4 eV per atom on average, and a compound carries its elements' errors in proportion.", "A label such as As1 counts that element's sites, in the structure's order.", "Our list of phases has no other structure of this formula, so none was compared.", "r²SCAN puts the magnetic metals Cr, Fe and Co too low in energy beside many of their compounds, so one that has been made can seem unstable, most of all where that element is among its competing phases. In our tests, the formation energies of CoSb, Co₂P, Zr₂Co, HfCo₂, FeGe, FeSi and Cr₃Si lay about 0.1 to 0.2 eV per atom above measured ones, but those of Pt's alloys with Cr or Fe (CrPt₃, FePt, FePt₃ and Fe₃Pt) lay about as far below."], "caution": "Some of these results are doubtful; see the notes after them.", "structure": {"cell": {"a": 11.773, "b": 8.372, "c": 8.364, "beta": 134.69}, "sites": [["Co", "4e", 0.25, 0.25, 0], ["Ir", "4f", 0.25, 0.25, 0.5], ["As", "4i", 0.144, 0, 0.2938], ["As", "4i", 0.1508, 0, 0.9916], ["As", "8j", 0.0076, 0.3451, 0.6552], ["As", "8j", 0.1549, 0.3523, 0.1481]], "relaxed_in": "r²SCAN", "before_relaxation": {"source": "a guess, made by putting other elements into another crystal's structure, and relaxing or resizing it with learned potentials", "space_group": "C2/m", "cell": {"a": 11.771, "b": 8.371, "c": 8.367, "beta": 134.66}, "sites": [["Co", "4e", 0.25, 0.25, 0], ["Ir", "4f", 0.25, 0.25, 0.5], ["As", "4i", 0.1452, 0, 0.2944], ["As", "4i", 0.1497, 0, 0.9893], ["As", "8j", 0.0079, 0.3448, 0.6556], ["As", "8j", 0.1552, 0.3522, 0.1483]]}}, "values": {"formation_energy_eV_per_atom": -0.378, "energy_above_hull_meV_per_atom": 12, "cohesive_energy_eV_per_atom": 4.01, "band_gap_eV": 0.0, "states_at_fermi_level_per_eV_per_atom": 0.002, "unenhanced_sommerfeld_coefficient_mJ_per_K2_per_mol_of_atoms": 0.005, "density_g_per_cm3": 7.94, "volume_Å3_per_atom": 18.32, "magnetic_order": "none", "formation_energy_with_spin_orbit_eV_per_atom": -0.376, "band_gap_with_spin_orbit_eV": 0.0, "states_at_fermi_level_with_spin_orbit_per_eV_per_atom": 0.002, "dimensions_of_bonding": 3, "is_polar": false, "nearest_neighbours_Å": {"Co–As": 2.34, "Ir–As": 2.43}, "neighbours": {"Co": "6 As (2 at 2.34, 2 at 2.35 and 2 at 2.37 Å) [CoAs₆ octahedron, angles 83 to 97°]", "Ir": "6 As (2 at 2.43 and 4 at 2.45 Å) [IrAs₆ octahedron, angles 83 to 97°]", "As1": "2 Ir at 2.43 Å and 2 As at 2.47 and 2.58 Å", "As2": "2 Co at 2.37 Å and 2 As at 2.47 and 2.58 Å", "As3": "1 Co at 2.35 Å, 1 Ir at 2.45 Å and 2 As at 2.47 and 2.59 Å", "As4": "1 Co at 2.34 Å, 1 Ir at 2.45 Å and 2 As at 2.47 and 2.60 Å"}, "lowest_mixture_of_other_formulas": [{"formula": "CoAs3", "space_group": "Im-3", "share_of_atoms": 0.5, "formation_energy_eV_per_atom": -0.285, "structure_is_from": "the Materials Project"}, {"formula": "IrAs3", "space_group": "Im-3", "share_of_atoms": 0.5, "formation_energy_eV_per_atom": -0.495, "structure_is_from": "the Materials Project"}], "energy_above_that_mixture_meV_per_atom": 12}, "notes_on_the_results": {"notes": ["The states at the Fermi level are averaged over about 0.1 eV. The mesh of k-points doesn't resolve so few, so they and the Sommerfeld coefficient are only rough.", "Through its 6 As, Co shares corners with 2 Co (Co–As–Co 124°) and 4 Ir. Through its 6 As, Ir shares corners with 4 Co and 2 Ir (Ir–As–Ir 119°).", "The formation energy is relative to ferromagnetic fcc Co (lower in r²SCAN than its usual form), fcc Ir and black As (not its usual form).", "The relaxed crystal is itself among the listed phases, one built by analogy with a form of CoRhAs₆.", "No moments survive from a start with parallel spins.", "Any gap is under 0.05 eV, as the valence and conduction bands touch or nearly do.", "With spin–orbit coupling it has no gap, as the valence and conduction bands touch. Without it there is none, as they touch.", "Its bands, in r²SCAN, touch or overlap only slightly, and that functional can close a real gap."]}, "run_times": {"relaxation_and_ground_state": ["The learned potential PET-OMat, first guess at the structure, which DFT may not use (16 atoms): 12 s on 4 vCPUs (AMD EPYC).", "r²SCAN single point, 2 runs (16 atoms): 25 s (105 k-points, light settings) and 54 s (32 k-points, spin-polarised) on 4 vCPUs (Intel Xeon).", "r²SCAN single point, 2 runs (16 atoms): 10 s (105 k-points, spin-polarised, light settings) and 11 s (288 k-points) on 16 vCPUs (AMD EPYC).", "r²SCAN relaxation, 2 runs (16 atoms): 10 s (4×4×4 k-mesh, 6 steps) and 24 s (5×5×5 k-mesh, 4 steps) on 16 vCPUs.", "r²SCAN single point with band energies, 4 runs (16 atoms, 180 k-points): from 11 s (bands at 34 k-points) to 28 s (bands at 244 k-points) on 16 vCPUs, summing to 68 s.", "r²SCAN single point with density of states (16 atoms, 4×4×4 k-mesh, 8×8×8 k-mesh for the density of states): 29 s on 16 vCPUs (Intel Xeon).", "r²SCAN+SOC single point with density of states (16 atoms, 4×4×4 k-mesh, 8×8×8 k-mesh for the density of states): 9.9 min on 16 vCPUs (Intel Xeon).", "r²SCAN+SOC single point with band energies (16 atoms, 4×4×4 k-mesh, bands at 14 k-points): 34 s on 16 vCPUs (Intel Xeon).", "Together these used 3.6 vCPU-hours."]}}